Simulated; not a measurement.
{"formula": "W3MoSe2S6", "space_group": "P3m1", "property": "Bader charges", "method": {"name": "r²SCAN+rVV10, with Bader's analysis of the density", "program": "our DFT code", "known_error": "In our tests on over 100 crystals, our DFT code's and VASP's mean charges of an element differed by 0.01 e in the median, and by about 0.3 e at most, in perchlorates, where our DFT code's match a calculation with all the electrons."}, "notes": ["Sites are numbered by element in the order of the structure's list, and are given only where an element's atoms differ by 0.05 e or more.", "A Bader charge is not an oxidation state: in a salt it's usually smaller, and in an alloy it also counts how the atoms share the space.", "Our own script averages the atoms' charges, and gives any maximum of the density on a bond between two like atoms of a non-metal or metalloid to those atoms.", "The values leave out spin–orbit coupling.", "The remaining notes are on the crystal's structure and ground state.", "With spin–orbit coupling a gap in r²SCAN+rVV10 is usually too narrow, so it needn't be nearer the real one than the gap without."], "caution": "The crystal's structure or ground state is in some doubt; see the notes after the results.", "values": {"mean_charges_e": {"W": 1.35, "Mo": 1.32, "Se": -0.56, "S": -0.71}, "charges_of_unlike_sites_e": {"W1": 1.13, "W2": 1.47, "W3": 1.47, "S1": -0.67, "S2": -0.66, "S3": -0.73, "S4": -0.74, "S5": -0.73, "S6": -0.73}, "mean_basin_volumes_Å3": {"W": 13.1, "Mo": 12.5, "Se": 22.7, "S": 21.2}}, "structure": {"cell": {"a": 3.202, "c": 25.288}, "sites": [["W", "1a", 0, 0, 0], ["W", "1a", 0, 0, 0.4993], ["W", "1b", "1/3", "2/3", 0.7454], ["Mo", "1b", "1/3", "2/3", 0.2539], ["Se", "1b", "1/3", "2/3", 0.0673], ["Se", "1b", "1/3", "2/3", 0.9327], ["S", "1a", 0, 0, 0.1927], ["S", "1a", 0, 0, 0.315], ["S", "1a", 0, 0, 0.684], ["S", "1a", 0, 0, 0.8068], ["S", "1b", "1/3", "2/3", 0.438], ["S", "1b", "1/3", "2/3", 0.5607]], "relaxed_in": "r²SCAN+rVV10", "starting_structure": "a calculated one from the Alexandria database"}, "ground_state": {"method": "r²SCAN+rVV10", "program": "our DFT code", "energy_above_hull_meV_per_atom": 26, "magnetic_order": "none"}, "notes_on_the_results": {"notes": ["The remaining notes are on the crystal's structure and ground state.", "At its size, the gap in r²SCAN+rVV10 is typically 20 to 40% too narrow, by our tests, and can be under half the real one."]}, "run_times": {"this_property": ["Our DFT code, r²SCAN+rVV10 single point with Bader charges (12 atoms, 225 k-points): 39 s on 4 vCPUs (AMD EPYC)."]}}